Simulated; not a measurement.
{"formula": "Ho2O2S", "space_group": "P-3m1", "property": "band gap", "method": {"name": "HSE06, without phonons or spin–orbit coupling", "program": "our DFT code"}, "notes": ["Real 4f levels can lie within the gap, and absorb light below it.", "The remaining notes are on the crystal's structure and ground state.", "Ho is calculated as trivalent, with its 4f electrons held in the core, so their moment and levels are left out. Its PAW file is pslibrary's, regenerated with an added f projector that was set by agreement with VASP."], "caution": "The crystal's structure or ground state is in some doubt; see the notes after the results.", "structure": {"cell": {"a": 3.761, "c": 6.551}, "sites": [["Ho", "2d", "1/3", "2/3", 0.2834], ["O", "2d", "1/3", "2/3", 0.6289], ["S", "1a", 0, 0, 0]], "relaxed_in": "r²SCAN", "starting_structure": "a calculated one from the Materials Project"}, "values": {"band_gap_eV": 4.12, "gap_type": "indirect", "valence_top_at": "A", "conduction_bottom_at": "K", "least_direct_gap_eV": 4.32, "least_direct_gap_at": "Γ"}, "ground_state": {"method": "r²SCAN", "program": "our DFT code", "energy_above_hull_meV_per_atom": 0, "band_gap_eV": 3.41, "magnetic_order_without_4f_moments": "none"}, "notes_on_the_results": {"notes": ["The remaining notes are on the crystal's structure and ground state.", "Learned potentials relaxed some other structures of this formula and put them higher, and DFT didn't calculate them, so one may still be lower."], "on_the_method": {"known_error": "In our tests on crystals other than halides to which it gave 4 to 6 eV, HSE06 missed 14 measured band gaps by 0.4 eV on average, nearly always too narrow, and 28 edges of absorption by as much, either way."}}, "run_times": {"this_property": ["Our DFT code, HSE06 single point with band energies (5 atoms, 75 k-points, bands at 3 k-points): 19 s on 16 vCPUs (AMD EPYC)."]}}